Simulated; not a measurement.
{"formula": "La5RuAg4", "space_group": "P4/mmm", "property": "magnetic moments under pressure", "method": {"name": "r²SCAN, from cells of slightly less and more volume with the shape and atoms relaxed, at 0 K", "program": "dft", "known_error": "In our tests of r²SCAN on three strongly magnetic metals, the net moment's fall with pressure was within 12% of the measured one in two of them, but three times too small in YFe₂, and in 29 crystals whose d ln m/d ln V was 1 or more, another meta-GGA found no magnetic order in half, and typically differed by a factor of two in the rest."}, "caution": "The crystal's structure or ground state is in some doubt; see the notes after the results.", "values": {"log_moment_slope_with_log_volume": 1.77, "hydrostatic_bulk_modulus_GPa": 59.0}, "structure": {"cell": {"a": 3.687, "c": 19.564}, "sites": [["La", "1a", 0, 0, 0], ["La", "2g", 0, 0, 0.2046], ["La", "2g", 0, 0, 0.4141], ["Ru", "1d", 0.5, 0.5, 0.5], ["Ag", "2h", 0.5, 0.5, 0.1025], ["Ag", "2h", 0.5, 0.5, 0.3055]], "relaxed_in": "r²SCAN", "starting_structure": "a calculated one from the Alexandria database"}, "ground_state": {"method": "r²SCAN", "program": "dft", "energy_above_hull_meV_per_atom": 59, "magnetic_order": "ferromagnetic", "kind_of_order_is_decided_in_this_method": false}, "notes_on_the_results": {"notes": ["With 2% less and more volume (steps of 0.02 in ln V), and the shape and atoms relaxed, in the same magnetic order, the pressure changes by +1.23 and −1.13 GPa, which is a bulk modulus of 59.0 GPa. Each 1% of volume changes a by 0.37% and c by 0.27%.", "The integral of the spin density's size, which is 0.11 μB per atom, changes by −4.03% when squeezed and by +3.07% when stretched, so d ln m/d ln V is 1.77. The net moment changes by −0.005 and 0.000 μB per formula unit.", "The remaining notes are on the crystal's structure and ground state.", "The magnetic order is undecided, since the lowest states are too close to rank with confidence. DFT often gives a metal weak moments that the real one lacks, so this one's may not be real.", "The ground state leaves out spin–orbit coupling, which is strong on Ru, and can change or remove the moments, and with them the order and any gap."]}, "run_times": {"this_property": ["r²SCAN relaxation in a fixed cell, 5 runs (10 atoms, 392 k-points, spin-polarised): from 40 s (2 steps) to 1.8 min (1 step) on 16 vCPUs, summing to 6.4 min."]}}